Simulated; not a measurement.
{"formula": "AgVF5", "space_group": "C2/c", "property": "surface energy and band edges", "of": {"face": "(1 0 0)", "termination": "F, with F at 1.28 Å and AgVF at 1.72 Å beneath it as cut"}, "method": {"name": "r²SCAN+U (U = 1 eV on V) on a slab", "program": "dft"}, "notes": ["The cut breaks 8.0 Ag–F (2.42 Å) bonds per nm², for the two new faces together.", "In the slab, the orbitals that have a U started from the crystal's own filling. The free atoms were slightly shaken. The outer ions' other fillings weren't searched, and one may lie lower.", "The slab is bare and stoichiometric. A learned potential (PET-OMat) chose its cut and starting positions, from which r²SCAN+U relaxed it.", "The remaining notes are on the crystal's structure and ground state.", "In our tests on five chlorides and bromides, the gap in r²SCAN with a U was up to 1.5 eV too narrow. We have tested no fluoride, whose gap may be several eV too narrow.", "r²SCAN+U can choose the wrong magnetic order, or give one to a crystal that really has none.", "A U can give moments to a compound with one d electron that really has none, as it does the metal SrVO₃, and VO₂, whose ions really pair."], "caution": "Some of these results are doubtful; see the notes after them.", "values": {"surface_energy_J_per_m2": null, "ionisation_energy_eV": null, "electron_affinity_eV": null}, "structure": {"cell": {"a": 8.879, "b": 6.523, "c": 7.658, "beta": 112.26}, "sites": [["Ag", "4e", 0, 0.5201, 0.25], ["V", "4a", 0, 0, 0], ["F", "4e", 0, 0.9609, 0.25], ["F", "8f", 0.0529, 0.2764, 0.5018], ["F", "8f", 0.2089, 0.0678, 0.0999]], "relaxed_in": "r²SCAN+U (U = 1 eV on V)", "starting_structure": "a calculated one from the Open Quantum Materials Database", "slab": {"atoms": 42, "thickness_A": 12.3, "surface_cell": {"a": 6.52, "b": 7.66, "gamma": 90.0}}}, "ground_state": {"method": "r²SCAN+U", "program": "dft", "energy_above_hull_meV_per_atom": 0, "magnetic_order": "antiferromagnetic", "kind_of_order_is_decided_in_this_method": false}, "notes_on_the_results": {"notes": ["The slab, or the cell that it's set against, may not have kept the crystal's state of spins and orbitals. More than 3.5 Å below the face, neighbouring atoms move 0.9 Å against each other as the slab relaxes, so it may no longer be a piece of this crystal. So its figures are unreliable, and none is given as a value.", "The remaining notes are on the crystal's structure and ground state.", "The magnetic order is undecided, since the lowest states are too close to rank with confidence.", "The gap depends on the order: in r²SCAN+U and on the same k-points, another state, with a net moment of 1.0 μB per formula unit, has a gap that is 0.19 eV narrower."], "on_the_method": {"known_error": "None applies, since it gives no value."}}, "run_times": {"this_property": ["The learned potential PET-OMat, first guess at the structure, which DFT may not use (14 atoms): 9 s on 4 vCPUs (Intel Xeon).", "The learned potential PET-OMat, screening and relaxations of candidate slabs, 4 runs: from 2.6 min (at most 96 atoms, 1 face) to 8.5 min (at most 96 atoms, 14 faces) on 16 vCPUs (Intel Xeon), summing to 18 min.", "r²SCAN+U relaxation in a fixed cell, 7 runs (spin-polarised): from 44 s (14 atoms, 180 k-points, 5 steps) to 36 min (126 atoms, 8 k-points, cell with vacuum, 24 steps) on 16 vCPUs (AMD EPYC), summing to 64 min.", "r²SCAN+U single point, 7 runs (spin-polarised): from 16 s (14 atoms, 180 k-points) to 4.5 min (126 atoms, 10 k-points, cell with vacuum) on 16 vCPUs (AMD EPYC), summing to 10 min.", "r²SCAN+U single point with band energies, 2 runs (spin-polarised): 13 s (14 atoms, 128 k-points, bands at 1 k-point) and 9.7 min (126 atoms, 10 k-points, bands at 17 k-points, cell with vacuum) on 16 vCPUs (AMD EPYC).", "r²SCAN+U single point with band energies (14 atoms, 45 k-points, bands at 1 k-point, spin-polarised): 19 s on 4 vCPUs (Intel Xeon).", "HSE06 single point with band energies (14 atoms, 45 k-points, bands at 4 k-points, spin-polarised): 54 s on 16 vCPUs (AMD EPYC).", "Together these used 27 vCPU-hours.", "These runs were for 3 cuts of its faces together."]}}